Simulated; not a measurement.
{"pair": "Mn–Cd", "atomic_numbers": [25, 48], "series": ["Short-range repulsion between Mn and another atom", "Short-range repulsion between Cd and another atom"], "about": "The energy of two neutral atoms as they're pushed together, over that of the separate atoms in the same method. It sets how an ion scatters and slows in plasma etching, sputtering and implantation. Each value is that of the lowest electronic state found with the nuclei at rest. A real collision can be too fast to stay in that state, and can eject electrons, and in a solid the neighbours change the last few eV.", "method": "All-electron calculations in PySCF, spin-unrestricted, with scalar relativity (spin-free X2C), Gaussian nuclei, density fitting and no spin–orbit coupling. The basis is Dyall's uncontracted all-electron triple-zeta one, to which we added even-tempered diffuse functions, and d and f functions in its gaps. It has no counterpoise correction. Of the functionals, r²SCAN is the main one, and only ωB97M-V has a term for dispersion.", "search": "At each distance r²SCAN searched the spins and the numbers of filled σ, π, δ and φ orbitals, in the like double-zeta basis, with real orbitals and the symmetry C2v. It moved one electron at a time, tried the neighbouring distances' configurations and orbitals, and tried opposite spins on the two atoms. The other methods ranked up to twelve of its configurations within 2 eV of its lowest, in that basis. Its own lowest few and each of theirs were then run in the triple-zeta basis, where each method gives its lowest. They all start from r²SCAN's orbitals, so they can miss a state that it puts higher or lacks, as where Hartree–Fock would part the two spins further, or slide into another of the same symmetry. No solution's stability was tested, so one may be a saddle point, and too high. For each free atom, up to eight within 2 eV were run in every method. A d-block atom was also run from every high-spin filling of its s and d orbitals, and of their hybrids. Under about 100 eV, Hartree–Fock then made a like search of its own for the pair, and gives the lower of its two results. MP2 and CCSD(T) weren't run on that search's states.", "correlated_methods": "CCSD(T) is unrestricted MP2 in the triple-zeta basis, plus the difference between CCSD(T) and MP2 in the double-zeta one, without its highest empty orbitals. For the pair it's the lowest over the configurations that are lowest in r²SCAN, ωB97M-V or MP2. A run with an amplitude over 0.6 has broken down, and isn't counted, for the pair or for an atom. CCSD(T) also needs the same Hartree–Fock determinant in both bases. So under 100 eV it isn't given where a jump in the difference between their MP2 correlation energies suggests otherwise, as at about 0.2% of points. MP2 and CCSD(T) correlate the outer 35 of the 73 electrons, and are given only at distances where a gap still lies between those and the rest. In MP2 tests of four heavy pairs that freeze shallow shells, that raised the repulsion by up to 4% at 20 to 110 eV, and by up to 16% at a few eV.", "formulas": "ZBL, Kr–C and Molière aren't calculations of this pair. They're the general screened Coulomb formulas that simulators of sputtering and implantation use, with the last two on Firsov's screening length, as in SDTrimSP's manual (Mutzke et al., report IPP 2019-02).", "numerical_checks": "A sample of 89 pairs was searched again, about twice as widely. Atoms with open d shells are the hardest to search, and there is one such atom in 39 of those pairs, and two in 14. Of the sample's 1845 distances, the second search was over 0.05 eV lower at 5 (at worst by 0.08 eV, for Mg–La at 2.2 Å, or 4% of its energy of 2.11 eV), and the first at 4 (at worst by 0.12 eV, for Br–Zr at 2 Å, or 7.1% of its energy of -1.67 eV). At 24 test geometries of 12 pairs, a much finer grid, exact integrals on the same density, and dropping fewer nearly dependent functions each moved r²SCAN's repulsion by at most 0.004 eV, and at most 0.7%.", "lab_check": "This sort of pair hasn't been checked against measurements, which we have only for pairs of noble gases. Pairs of noble gases missed our check against 26 curves of 14 pairs, which were fitted to the scattering of fast beams between 1954 and 1974, and mostly come from one review (Leonas, Sov. Phys. Usp. 15, 266 (1973)). At the middles of those curves, from 0.4 to 78 eV, r²SCAN's closest approach is off by a mean 5.4% (the mark was 5%, the signed mean is +3.7% and the worst 13%), CCSD(T)'s by 5.4% and the ZBL formula's by 9.7%. In its changes between pairs, of a mean 0.61 Å, r²SCAN is off by 21% (the mark was a third), with the right sign in 219 of the 222 over 0.1 Å.", "doubts": ["Some of these results are doubtful; see the notes after them."], "free_atoms_in_r²SCAN": {"Mn": {"spin": 5, "highest_filled_level_eV": -4.55}, "Cd": {"spin": 0, "highest_filled_level_eV": -5.84}}, "energies_eV": [{"distance_Å": 0.3, "r²SCAN": 7750.9, "LDA": 7730.5, "PBE0": 7746.6, "ωB97M-V": 7751.1, "Hartree–Fock": 7760.7, "MP2": 7755.9, "CCSD(T)": 7756.9, "ZBL": 7823.0, "Kr–C": 7621.4, "Molière": 7968.6}, {"distance_Å": 0.35, "r²SCAN": 5214.1, "LDA": 5197.8, "PBE0": 5210.9, "ωB97M-V": 5214.5, "Hartree–Fock": 5221.9, "MP2": 5217.9, "CCSD(T)": 5218.7, "ZBL": 5273.9, "Kr–C": 5149.3, "Molière": 5614.8}, {"distance_Å": 0.4, "r²SCAN": 3635.3, "LDA": 3621.2, "PBE0": 3632.7, "ωB97M-V": 3635.8, "Hartree–Fock": 3642.1, "MP2": 3639.1, "CCSD(T)": 3639.6, "ZBL": 3677.9, "Kr–C": 3589.9, "Molière": 4083.2}, {"distance_Å": 0.45, "r²SCAN": 2618.1, "LDA": 2606.0, "PBE0": 2616.2, "ωB97M-V": 2619.0, "Hartree–Fock": 2625.0, "MP2": 2622.0, "CCSD(T)": 2622.5, "ZBL": 2635.5, "Kr–C": 2566.6, "Molière": 3037.3}, {"distance_Å": 0.5, "r²SCAN": 1934.5, "LDA": 1924.4, "PBE0": 1933.4, "ωB97M-V": 1936.0, "Hartree–Fock": 1942.2, "MP2": 1938.2, "CCSD(T)": 1939.3, "ZBL": 1930.9, "Kr–C": 1873.8, "Molière": 2297.4}, {"distance_Å": 0.6, "r²SCAN": 1042.2, "LDA": 1034.9, "PBE0": 1041.3, "ωB97M-V": 1043.5, "Hartree–Fock": 1047.6, "MP2": 1043.9, "CCSD(T)": 1044.9, "ZBL": 1091.8, "Kr–C": 1050.5, "Molière": 1361.5}, {"distance_Å": 0.7, "r²SCAN": 581.9, "LDA": 576.5, "PBE0": 581.6, "ωB97M-V": 583.3, "Hartree–Fock": 587.1, "MP2": 582.8, "CCSD(T)": 584.1, "ZBL": 650.6, "Kr–C": 620.5, "Molière": 833.4}, {"distance_Å": 0.8, "r²SCAN": 346.1, "LDA": 341.8, "PBE0": 346.2, "ωB97M-V": 347.5, "Hartree–Fock": 351.6, "MP2": 346.4, "CCSD(T)": 348.0, "ZBL": 403.0, "Kr–C": 381.1, "Molière": 521.5}, {"distance_Å": 0.9, "r²SCAN": 217.0, "LDA": 213.5, "PBE0": 217.3, "ωB97M-V": 218.4, "Hartree–Fock": 222.9, "MP2": 216.8, "CCSD(T)": 218.7, "ZBL": 257.3, "Kr–C": 241.0, "Molière": 331.7}, {"distance_Å": 1.0, "r²SCAN": 141.3, "LDA": 138.1, "PBE0": 141.8, "ωB97M-V": 142.6, "Hartree–Fock": 147.7, "MP2": 140.7, "CCSD(T)": 142.8, "ZBL": 168.4, "Kr–C": 155.8, "Molière": 213.7}, {"distance_Å": 1.1, "r²SCAN": 94.39, "LDA": 91.27, "PBE0": 94.91, "ωB97M-V": 95.62, "Hartree–Fock": 101.5, "MP2": 94.08, "CCSD(T)": 96.02, "ZBL": 112.6, "Kr–C": 102.4, "Molière": 139.1}, {"distance_Å": 1.2, "r²SCAN": 63.47, "LDA": 60.3, "PBE0": 64.22, "ωB97M-V": 64.89, "Hartree–Fock": 69.68, "MP2": 63.59, "CCSD(T)": 65.24, "ZBL": 76.71, "Kr–C": 68.19, "Molière": 91.25}, {"distance_Å": 1.3, "r²SCAN": 42.81, "LDA": 40.39, "PBE0": 43.73, "ωB97M-V": 44.33, "Hartree–Fock": 48.32, "MP2": 43.83, "CCSD(T)": 44.68, "ZBL": 53.16, "Kr–C": 45.88, "Molière": 60.3}, {"distance_Å": 1.4, "r²SCAN": 29.21, "LDA": 27.19, "PBE0": 30.13, "ωB97M-V": 30.61, "Hartree–Fock": 32.92, "MP2": 30.06, "CCSD(T)": 30.91, "ZBL": 37.43, "Kr–C": 31.11, "Molière": 40.08}, {"distance_Å": 1.5, "r²SCAN": 19.78, "LDA": 18.18, "PBE0": 20.58, "ωB97M-V": 21.15, "Hartree–Fock": 22.75, "MP2": 20.68, "CCSD(T)": 21.33, "ZBL": 26.73, "Kr–C": 21.24, "Molière": 26.78}, {"distance_Å": 1.6, "r²SCAN": 13.27, "LDA": 12.08, "PBE0": 14.04, "ωB97M-V": 14.59, "Hartree–Fock": 15.99, "MP2": 14.37, "CCSD(T)": 14.78, "ZBL": 19.34, "Kr–C": 14.58, "Molière": 17.97}, {"distance_Å": 1.8, "r²SCAN": 6.011, "LDA": 5.134, "PBE0": 6.695, "ωB97M-V": 7.221, "Hartree–Fock": 8.25, "MP2": 7.296, "CCSD(T)": 7.439, "ZBL": 10.49, "Kr–C": 6.958, "Molière": 8.186}, {"distance_Å": 2.0, "r²SCAN": 2.706, "LDA": 2.036, "PBE0": 3.325, "ωB97M-V": 3.69, "Hartree–Fock": 4.476, "MP2": 3.542, "CCSD(T)": 3.707, "ZBL": 5.916, "Kr–C": 3.367, "Molière": 3.775}, {"distance_Å": 2.2, "r²SCAN": 1.238, "LDA": 0.698, "PBE0": 1.713, "ωB97M-V": 1.885, "Hartree–Fock": 2.58, "MP2": 1.702, "CCSD(T)": 1.868, "ZBL": 3.443, "Kr–C": 1.646, "Molière": 1.759}, {"distance_Å": 2.4, "r²SCAN": 0.555, "LDA": 0.033, "PBE0": 0.798, "ωB97M-V": 0.95, "Hartree–Fock": 1.567, "MP2": 0.782, "CCSD(T)": 0.922, "ZBL": 2.054, "Kr–C": 0.812, "Molière": 0.826}, {"distance_Å": 2.6, "r²SCAN": 0.153, "LDA": -0.245, "PBE0": 0.32, "ωB97M-V": 0.455, "Hartree–Fock": 0.909, "MP2": 0.324, "CCSD(T)": 0.437, "ZBL": 1.248, "Kr–C": 0.403, "Molière": 0.391}, {"distance_Å": 2.8, "r²SCAN": -0.039, "LDA": -0.34, "PBE0": 0.078, "ωB97M-V": 0.194, "Hartree–Fock": 0.554, "MP2": 0.104, "CCSD(T)": 0.191, "ZBL": 0.77, "Kr–C": 0.202, "Molière": 0.186}, {"distance_Å": 3.0, "r²SCAN": -0.121, "LDA": -0.348, "PBE0": -0.037, "ωB97M-V": 0.059, "Hartree–Fock": 0.361, "MP2": 0.011, "CCSD(T)": 0.072, "ZBL": 0.48, "Kr–C": 0.101, "Molière": 0.089}], "closest_approach": {"about": "The turning point of a head-on collision with that energy in the centre-of-mass frame, by interpolating each method's energies.", "values": [{"energy_eV": 1, "distance_Å": {"r²SCAN": 2.256, "LDA": 2.14, "PBE0": 2.344, "ωB97M-V": 2.385, "Hartree–Fock": 2.564, "MP2": 2.339, "CCSD(T)": 2.377, "ZBL": 2.691, "Kr–C": 2.341, "Molière": 2.349}, "formulas'_errors_in_%_of_r²SCAN's_distance": {"ZBL": 19.3, "Kr–C": 3.8, "Molière": 4.1}, "of_the_methods_but_Hartree–Fock": {"spread_in_%_of_r²SCAN's_distance": 10.9, "against_ZBL": "all stop the atoms closer together"}}, {"energy_eV": 3, "distance_Å": {"r²SCAN": 1.974, "LDA": 1.918, "PBE0": 2.031, "ωB97M-V": 2.062, "Hartree–Fock": 2.143, "MP2": 2.046, "CCSD(T)": 2.062, "ZBL": 2.253, "Kr–C": 2.032, "Molière": 2.06}, "formulas'_errors_in_%_of_r²SCAN's_distance": {"ZBL": 14.1, "Kr–C": 3.0, "Molière": 4.4}, "of_the_methods_but_Hartree–Fock": {"spread_in_%_of_r²SCAN's_distance": 7.3, "against_ZBL": "all stop the atoms closer together"}}, {"energy_eV": 10, "distance_Å": {"r²SCAN": 1.671, "LDA": 1.645, "PBE0": 1.69, "ωB97M-V": 1.706, "Hartree–Fock": 1.74, "MP2": 1.707, "CCSD(T)": 1.713, "ZBL": 1.816, "Kr–C": 1.701, "Molière": 1.749}, "formulas'_errors_in_%_of_r²SCAN's_distance": {"ZBL": 8.7, "Kr–C": 1.8, "Molière": 4.6}, "of_the_methods_but_Hartree–Fock": {"spread_in_%_of_r²SCAN's_distance": 4.1, "against_ZBL": "all stop the atoms closer together"}}, {"energy_eV": 30, "distance_Å": {"r²SCAN": 1.393, "LDA": 1.375, "PBE0": 1.401, "ωB97M-V": 1.405, "Hartree–Fock": 1.425, "MP2": 1.401, "CCSD(T)": 1.408, "ZBL": 1.465, "Kr–C": 1.409, "Molière": 1.472}, "formulas'_errors_in_%_of_r²SCAN's_distance": {"ZBL": 5.2, "Kr–C": 1.2, "Molière": 5.6}, "of_the_methods_but_Hartree–Fock": {"spread_in_%_of_r²SCAN's_distance": 2.4, "against_ZBL": "all stop the atoms closer together"}}, {"energy_eV": 100, "distance_Å": {"r²SCAN": 1.086, "LDA": 1.078, "PBE0": 1.087, "ωB97M-V": 1.089, "Hartree–Fock": 1.104, "MP2": 1.085, "CCSD(T)": 1.09, "ZBL": 1.13, "Kr–C": 1.106, "Molière": 1.178}, "formulas'_errors_in_%_of_r²SCAN's_distance": {"ZBL": 4.1, "Kr–C": 1.9, "Molière": 8.5}, "of_the_methods_but_Hartree–Fock": {"spread_in_%_of_r²SCAN's_distance": 1.1, "against_ZBL": "all stop the atoms closer together"}}, {"energy_eV": 300, "distance_Å": {"r²SCAN": 0.83, "LDA": 0.827, "PBE0": 0.83, "ωB97M-V": 0.831, "Hartree–Fock": 0.834, "MP2": 0.83, "CCSD(T)": 0.831, "ZBL": 0.865, "Kr–C": 0.852, "Molière": 0.923}, "formulas'_errors_in_%_of_r²SCAN's_distance": {"ZBL": 4.3, "Kr–C": 2.6, "Molière": 11.2}, "of_the_methods_but_Hartree–Fock": {"spread_in_%_of_r²SCAN's_distance": 0.5, "against_ZBL": "all stop the atoms closer together"}}, {"energy_eV": 1000, "distance_Å": {"r²SCAN": 0.607, "LDA": 0.606, "PBE0": 0.607, "ωB97M-V": 0.607, "Hartree–Fock": 0.608, "MP2": 0.607, "CCSD(T)": 0.607, "ZBL": 0.616, "Kr–C": 0.609, "Molière": 0.662}, "formulas'_errors_in_%_of_r²SCAN's_distance": {"ZBL": 1.6, "Kr–C": 0.3, "Molière": 9.1}, "of_the_methods_but_Hartree–Fock": {"spread_in_%_of_r²SCAN's_distance": 0.3, "against_ZBL": "all stop the atoms closer together"}}, {"energy_eV": 3000, "distance_Å": {"r²SCAN": 0.4287, "LDA": 0.4281, "PBE0": 0.4286, "ωB97M-V": 0.4288, "Hartree–Fock": 0.4291, "MP2": 0.4289, "CCSD(T)": 0.429, "ZBL": 0.4301, "Kr–C": 0.4263, "Molière": 0.4522}, "formulas'_errors_in_%_of_r²SCAN's_distance": {"ZBL": 0.3, "Kr–C": -0.6, "Molière": 5.5}, "of_the_methods_but_Hartree–Fock": {"spread_in_%_of_r²SCAN's_distance": 0.2, "against_ZBL": "all stop the atoms closer together"}}]}, "momentum_transfer_cross_section": {"about": "The classical scattering integral of 1 − cos θ over the impact area, at that energy in the centre-of-mass frame, by our own quadrature. A calculated curve counts only where it's positive, so the pair's attraction is left out. The nuclear stopping is the energy that the moving atom loses to one at rest, integrated over the impact area, and so is that area times half its loss in a head-on collision. It's for the elements' mean masses, and leaves out electronic stopping.", "values": [{"energy_eV": 100, "area_Å²": {"r²SCAN": 4.34, "LDA": 4.26, "PBE0": 4.36, "ωB97M-V": 4.37, "Hartree–Fock": 4.5, "MP2": 4.34, "CCSD(T)": 4.38, "ZBL": 4.7, "Kr–C": 4.47, "Molière": 5.0}, "formulas'_errors_in_%_of_r²SCAN's_area": {"ZBL": 8.2, "Kr–C": 2.8, "Molière": 15.1}, "nuclear_stopping": {"Mn on Cd": {"energy_in_the_laboratory_eV": 149, "eV_Å²": {"r²SCAN": 285.0, "ZBL": 308.0}}, "Cd on Mn": {"energy_in_the_laboratory_eV": 305, "eV_Å²": {"r²SCAN": 583.0, "ZBL": 631.0}}}}, {"energy_eV": 300, "area_Å²": {"r²SCAN": 2.61, "LDA": 2.58, "PBE0": 2.61, "ωB97M-V": 2.61, "Hartree–Fock": 2.65, "MP2": 2.6, "CCSD(T)": 2.61, "ZBL": 2.82, "Kr–C": 2.73, "Molière": 3.17}, "formulas'_errors_in_%_of_r²SCAN's_area": {"ZBL": 8.3, "Kr–C": 4.9, "Molière": 21.7}, "nuclear_stopping": {"Mn on Cd": {"energy_in_the_laboratory_eV": 447, "eV_Å²": {"r²SCAN": 513.0, "ZBL": 556.0}}, "Cd on Mn": {"energy_in_the_laboratory_eV": 914, "eV_Å²": {"r²SCAN": 1050.0, "ZBL": 1140.0}}}}, {"energy_eV": 1000, "area_Å²": {"r²SCAN": 1.41, "LDA": 1.4, "PBE0": 1.41, "ωB97M-V": 1.41, "Hartree–Fock": 1.41, "MP2": 1.41, "CCSD(T)": 1.41, "ZBL": 1.49, "Kr–C": 1.45, "Molière": 1.73}, "formulas'_errors_in_%_of_r²SCAN's_area": {"ZBL": 6.0, "Kr–C": 3.3, "Molière": 22.6}, "nuclear_stopping": {"Mn on Cd": {"energy_in_the_laboratory_eV": 1489, "eV_Å²": {"r²SCAN": 924.0, "ZBL": 979.0}}, "Cd on Mn": {"energy_in_the_laboratory_eV": 3046, "eV_Å²": {"r²SCAN": 1890.0, "ZBL": 2000.0}}}}, {"energy_eV": 3000, "area_Å²": {"r²SCAN": 0.753, "LDA": 0.75, "PBE0": 0.752, "ωB97M-V": 0.753, "Hartree–Fock": 0.754, "MP2": 0.753, "CCSD(T)": 0.754, "ZBL": 0.759, "Kr–C": 0.744, "Molière": 0.864}, "formulas'_errors_in_%_of_r²SCAN's_area": {"ZBL": 0.8, "Kr–C": -1.1, "Molière": 14.7}, "nuclear_stopping": {"Mn on Cd": {"energy_in_the_laboratory_eV": 4466, "eV_Å²": {"r²SCAN": 1480.0, "ZBL": 1500.0}}, "Cd on Mn": {"energy_in_the_laboratory_eV": 9139, "eV_Å²": {"r²SCAN": 3030.0, "ZBL": 3060.0}}}}]}, "electronic_states": {"about": "In r²SCAN. The screening is the energy as a share of the bare nuclei's repulsion. The spin is the excess of electrons with one spin over those with the other, or 2S. Where S² is well over S(S + 1), the determinant mixes several spin states, and its spin needn't be the true ground state's. Other methods' spins are given where their lowest configuration's differs. A dipole is positive if the second atom's end is. The next configuration's energy is over the lowest's, and is given only where one that was run lies within 1 eV. It has to differ in its numbers of σ, π, δ or φ electrons, or of doubly filled orbitals.", "values": [{"distance_Å": 0.3, "screening": 0.135, "electrons": "30 σ, 31 π, 12 δ", "spin": 1, "S²": 1.24, "highest_filled_level_eV": -4.89, "dipole_D": 1.41, "next_configuration_eV": 0.84, "starts_tried": 5}, {"distance_Å": 0.35, "screening": 0.106, "electrons": "29 σ, 32 π, 12 δ", "spin": 1, "S²": 0.76, "highest_filled_level_eV": -5.83, "dipole_D": 2.03, "starts_tried": 6}, {"distance_Å": 0.4, "screening": 0.0842, "electrons": "29 σ, 32 π, 12 δ", "spin": 1, "S²": 0.76, "highest_filled_level_eV": -6.1, "dipole_D": 1.9, "starts_tried": 6}, {"distance_Å": 0.45, "screening": 0.0682, "electrons": "29 σ, 32 π, 12 δ", "spin": 1, "S²": 0.77, "highest_filled_level_eV": -5.77, "dipole_D": 1.85, "starts_tried": 12}, {"distance_Å": 0.5, "screening": 0.056, "electrons": "30 σ, 31 π, 12 δ", "spin": 3, "S²": 3.76, "highest_filled_level_eV": -5.26, "dipole_D": 0.88, "next_configuration_eV": 0.45, "starts_tried": 19}, {"distance_Å": 0.6, "screening": 0.0362, "electrons": "31 σ, 30 π, 12 δ", "spin": 3, "S²": 3.76, "highest_filled_level_eV": -4.29, "dipole_D": 0.21, "next_configuration_eV": 0.41, "starts_tried": 14}, {"distance_Å": 0.7, "screening": 0.0236, "electrons": "31 σ, 30 π, 12 δ", "spin": 3, "S²": 3.75, "highest_filled_level_eV": -4.1, "dipole_D": 0.44, "spin_in_other_methods": {"LDA": 1}, "next_configuration_eV": 0.2, "starts_tried": 15}, {"distance_Å": 0.8, "screening": 0.016, "electrons": "31 σ, 30 π, 12 δ", "spin": 3, "S²": 3.76, "highest_filled_level_eV": -4.14, "dipole_D": 0.74, "spin_in_other_methods": {"LDA": 1, "ωB97M-V": 1}, "next_configuration_eV": 0.1, "starts_tried": 13}, {"distance_Å": 0.9, "screening": 0.0113, "electrons": "31 σ, 30 π, 12 δ", "spin": 3, "S²": 3.76, "highest_filled_level_eV": -4.34, "dipole_D": 0.85, "spin_in_other_methods": {"LDA": 1}, "next_configuration_eV": 0.28, "starts_tried": 15}, {"distance_Å": 1.0, "screening": 0.00818, "electrons": "31 σ, 30 π, 12 δ", "spin": 3, "S²": 3.76, "highest_filled_level_eV": -4.68, "dipole_D": 0.66, "next_configuration_eV": 0.69, "starts_tried": 14}, {"distance_Å": 1.1, "screening": 0.00601, "electrons": "30 σ, 31 π, 12 δ", "spin": 3, "S²": 3.78, "highest_filled_level_eV": -4.52, "dipole_D": -2.7, "next_configuration_eV": 0.2, "starts_tried": 22}, {"distance_Å": 1.2, "screening": 0.00441, "electrons": "31 σ, 30 π, 12 δ", "spin": 3, "S²": 3.76, "highest_filled_level_eV": -4.12, "dipole_D": -0.57, "spin_in_other_methods": {"Hartree–Fock": 5}, "next_configuration_eV": 0.02, "starts_tried": 21}, {"distance_Å": 1.3, "screening": 0.00322, "electrons": "31 σ, 31 π, 11 δ", "spin": 5, "S²": 8.76, "highest_filled_level_eV": -3.9, "dipole_D": -1.04, "spin_in_other_methods": {"LDA": 3, "Hartree–Fock": 7}, "next_configuration_eV": 0.05, "starts_tried": 26}, {"distance_Å": 1.4, "screening": 0.00237, "electrons": "31 σ, 31 π, 11 δ", "spin": 3, "S²": 4.24, "highest_filled_level_eV": -3.42, "dipole_D": -2.01, "spin_in_other_methods": {"PBE0": 5, "Hartree–Fock": 7, "MP2": 5}, "next_configuration_eV": 0.14, "starts_tried": 23}, {"distance_Å": 1.5, "screening": 0.00172, "electrons": "32 σ, 31 π, 10 δ", "spin": 5, "S²": 9.13, "highest_filled_level_eV": -3.9, "dipole_D": -0.55, "spin_in_other_methods": {"LDA": 3, "Hartree–Fock": 7}, "next_configuration_eV": 0.18, "starts_tried": 22}, {"distance_Å": 1.6, "screening": 0.00123, "electrons": "32 σ, 31 π, 10 δ", "spin": 5, "S²": 9.06, "highest_filled_level_eV": -3.82, "dipole_D": -0.57, "spin_in_other_methods": {"LDA": 3, "Hartree–Fock": 7}, "next_configuration_eV": 0.34, "starts_tried": 20}, {"distance_Å": 1.8, "screening": 0.000626, "electrons": "32 σ, 31 π, 10 δ", "spin": 5, "S²": 9.02, "highest_filled_level_eV": -3.63, "dipole_D": -0.63, "spin_in_other_methods": {"Hartree–Fock": 7, "MP2": 7}, "next_configuration_eV": 0.48, "starts_tried": 16}, {"distance_Å": 2.0, "screening": 0.000313, "electrons": "32 σ, 31 π, 10 δ", "spin": 5, "S²": 9.03, "highest_filled_level_eV": -3.4, "dipole_D": -0.68, "spin_in_other_methods": {"Hartree–Fock": 7}, "next_configuration_eV": 0.33, "starts_tried": 21}, {"distance_Å": 2.2, "screening": 0.000158, "electrons": "32 σ, 31 π, 10 δ", "spin": 5, "S²": 9.06, "highest_filled_level_eV": -3.16, "dipole_D": -0.72, "spin_in_other_methods": {"Hartree–Fock": 7}, "next_configuration_eV": 0.13, "starts_tried": 20}, {"distance_Å": 2.4, "screening": 7.71e-05, "electrons": "33 σ, 30 π, 10 δ", "spin": 5, "S²": 8.79, "highest_filled_level_eV": -3.73, "dipole_D": 0.83, "next_configuration_eV": 0.1, "starts_tried": 19}, {"distance_Å": 2.6, "screening": 2.31e-05, "electrons": "33 σ, 30 π, 10 δ", "spin": 5, "S²": 8.78, "highest_filled_level_eV": -3.86, "dipole_D": 0.64, "next_configuration_eV": 0.34, "starts_tried": 19}, {"distance_Å": 2.8, "screening": -6.34e-06, "electrons": "33 σ, 30 π, 10 δ", "spin": 5, "S²": 8.78, "highest_filled_level_eV": -3.98, "dipole_D": 0.37, "next_configuration_eV": 0.58, "starts_tried": 19}, {"distance_Å": 3.0, "screening": -2.1e-05, "electrons": "33 σ, 30 π, 10 δ", "spin": 5, "S²": 8.79, "highest_filled_level_eV": -4.09, "dipole_D": 0.14, "next_configuration_eV": 0.79, "starts_tried": 19}]}, "convergence_with_the_basis": [{"distance_Å": 0.45, "r²SCAN_eV": {"double_zeta": 2655.7, "triple_zeta": 2618.1, "quadruple_zeta": 2611.7}, "triple_over_quadruple_in_%": 0.2}, {"distance_Å": 0.8, "r²SCAN_eV": {"double_zeta": 354.7, "triple_zeta": 346.1, "quadruple_zeta": 344.4}, "triple_over_quadruple_in_%": 0.5}, {"distance_Å": 1.4, "r²SCAN_eV": {"double_zeta": 29.64, "triple_zeta": 29.21, "quadruple_zeta": 29.14}, "triple_over_quadruple_in_%": 0.2}, {"distance_Å": 2.0, "r²SCAN_eV": {"double_zeta": 2.747, "triple_zeta": 2.706, "quadruple_zeta": 2.696}, "triple_over_quadruple_in_%": 0.4}], "against_VASP": {"about": "How close VASP's PAW files can come. These are other runs than those above: r²SCAN without spin and with Fermi smearing of 0.3 eV, for the pair and its atoms, so that both codes treat spin and occupations alike. The values are free energies. VASP had its PBE-made files, a cubic box of 11 Å and the stated cutoff. Its error is against PySCF with all electrons, and includes those of its frozen cores, its overlapping spheres, its cutoff and its box, and that of PySCF's basis. The box's reached 3.5% in tests with Cs, at 3 eV. VASP's error is given as a percentage only where the all-electron repulsion is over 3 eV. A null is a run that didn't converge or finish, as VASP's may not where its spheres overlap far.", "values": [{"distance_Å": 0.9, "all_electrons_eV": 212.3, "VASP_eV": {"Mn and Cd at 400 eV": 139.4, "Mn_pv and Cd at 400 eV": 231.2, "Mn_sv_GW and Cd_sv_GW at 900 eV": 290.0}, "error_in_%": {"Mn and Cd at 400 eV": -34.3, "Mn_pv and Cd at 400 eV": 8.9, "Mn_sv_GW and Cd_sv_GW at 900 eV": 36.6}}, {"distance_Å": 1.0, "all_electrons_eV": 136.8, "VASP_eV": {"Mn and Cd at 400 eV": 87.25, "Mn_pv and Cd at 400 eV": 142.3, "Mn_sv_GW and Cd_sv_GW at 900 eV": 168.0}, "error_in_%": {"Mn and Cd at 400 eV": -36.2, "Mn_pv and Cd at 400 eV": 4.0, "Mn_sv_GW and Cd_sv_GW at 900 eV": 22.8}}, {"distance_Å": 1.1, "all_electrons_eV": 89.58, "VASP_eV": {"Mn and Cd at 400 eV": 55.61, "Mn_pv and Cd at 400 eV": 89.11, "Mn_sv_GW and Cd_sv_GW at 900 eV": 100.6}, "error_in_%": {"Mn and Cd at 400 eV": -37.9, "Mn_pv and Cd at 400 eV": -0.5, "Mn_sv_GW and Cd_sv_GW at 900 eV": 12.3}}, {"distance_Å": 1.2, "all_electrons_eV": 58.76, "VASP_eV": {"Mn and Cd at 400 eV": 37.27, "Mn_pv and Cd at 400 eV": 57.25, "Mn_sv_GW and Cd_sv_GW at 900 eV": 62.62}, "error_in_%": {"Mn and Cd at 400 eV": -36.6, "Mn_pv and Cd at 400 eV": -2.6, "Mn_sv_GW and Cd_sv_GW at 900 eV": 6.6}}, {"distance_Å": 1.3, "all_electrons_eV": 38.56, "VASP_eV": {"Mn and Cd at 400 eV": 26.45, "Mn_pv and Cd at 400 eV": 37.78, "Mn_sv_GW and Cd_sv_GW at 900 eV": 39.9}, "error_in_%": {"Mn and Cd at 400 eV": -31.4, "Mn_pv and Cd at 400 eV": -2.0, "Mn_sv_GW and Cd_sv_GW at 900 eV": 3.5}}, {"distance_Å": 1.4, "all_electrons_eV": 25.22, "VASP_eV": {"Mn and Cd at 400 eV": 19.34, "Mn_pv and Cd at 400 eV": 25.38, "Mn_sv_GW and Cd_sv_GW at 900 eV": 25.65}, "error_in_%": {"Mn and Cd at 400 eV": -23.3, "Mn_pv and Cd at 400 eV": 0.6, "Mn_sv_GW and Cd_sv_GW at 900 eV": 1.7}}, {"distance_Å": 1.5, "all_electrons_eV": 16.37, "VASP_eV": {"Mn and Cd at 400 eV": 13.96, "Mn_pv and Cd at 400 eV": 17.04, "Mn_sv_GW and Cd_sv_GW at 900 eV": 16.52}, "error_in_%": {"Mn and Cd at 400 eV": -14.7, "Mn_pv and Cd at 400 eV": 4.1, "Mn_sv_GW and Cd_sv_GW at 900 eV": 0.9}}, {"distance_Å": 1.6, "all_electrons_eV": 10.48, "VASP_eV": {"Mn and Cd at 400 eV": 9.699, "Mn_pv and Cd at 400 eV": 11.21, "Mn_sv_GW and Cd_sv_GW at 900 eV": 10.55}, "error_in_%": {"Mn and Cd at 400 eV": -7.4, "Mn_pv and Cd at 400 eV": 7.0, "Mn_sv_GW and Cd_sv_GW at 900 eV": 0.7}}, {"distance_Å": 1.8, "all_electrons_eV": 3.911, "VASP_eV": {"Mn and Cd at 400 eV": 3.993, "Mn_pv and Cd at 400 eV": 4.308, "Mn_sv_GW and Cd_sv_GW at 900 eV": 3.938}, "error_in_%": {"Mn and Cd at 400 eV": 2.1, "Mn_pv and Cd at 400 eV": 10.1, "Mn_sv_GW and Cd_sv_GW at 900 eV": 0.7}}, {"distance_Å": 2.0, "all_electrons_eV": 1.007, "VASP_eV": {"Mn and Cd at 400 eV": 1.1, "Mn_pv and Cd at 400 eV": 1.158, "Mn_sv_GW and Cd_sv_GW at 900 eV": 1.022}}, {"distance_Å": 2.2, "all_electrons_eV": null, "VASP_eV": {"Mn and Cd at 400 eV": -0.17, "Mn_pv and Cd at 400 eV": -0.152, "Mn_sv_GW and Cd_sv_GW at 900 eV": -0.204}}]}, "notes_on_the_results": {"doubts": ["At 1.2 Å a coupled-cluster amplitude is over 0.25, so one determinant describes the pair poorly, and MP2 and CCSD(T) are less sure there."]}, "run_times": ["a free atom's levels in PySCF, in r²SCAN and then Hartree–Fock, to choose its frozen core, 2 runs (1 atoms): 3 to 7 s each on 16 vCPUs (AMD EPYC).", "all-electron runs of a free atom in PySCF: a search of its configurations in r²SCAN, and then LDA, PBE0, ωB97M-V, Hartree–Fock, MP2 and CCSD(T), 2 runs (1 atoms): 22 to 37 s each on 16 vCPUs (AMD EPYC).", "all-electron runs of the pair at each distance in PySCF: a search of its configurations in r²SCAN, and then LDA, PBE0, ωB97M-V, Hartree–Fock, MP2 and CCSD(T) (2 atoms): 5,587 s on 32 vCPUs (AMD EPYC).", "a search of the pair's configurations, in all-electron Hartree–Fock in PySCF (2 atoms): 5,428 s on 16 vCPUs (AMD EPYC).", "all-electron runs of a free atom in PySCF, from each high-spin filling of its s and d orbitals: r²SCAN, LDA, PBE0, ωB97M-V, Hartree–Fock, MP2 and CCSD(T) (1 atoms): 79 s on 16 vCPUs (Intel Xeon).", "all-electron r²SCAN single points without spin in PySCF, of the pair and its atoms (2 atoms): 312 s on 16 vCPUs (Intel Xeon)."]}